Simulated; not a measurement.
{"formula": "GdTmCu2O4", "space_group": "P-3m1", "property": "relaxed structure and formation energy", "method": {"name": "r²SCAN", "program": "our DFT code", "known_error": "On compounds of trivalent lanthanides with 4f in the core in our tests, it missed measured volumes by 1.5% and five formation enthalpies by 0.1 eV per atom on average. Its competing phases and elements may have used any of our builds. Put on one zero, their energies agreed within 0.13 meV per atom in nine of ten, but about one magnetic run in fifty ended in another state."}, "notes": ["A learned potential took the relaxation's first steps, and DFT finished it. No distortion of lower symmetry was looked for, except any that an order of spins or orbitals brings, so the crystal may be unstable against one.", "The hull is built from a list of measured and predicted phases of these elements, in the same method. Most of those were relaxed by a learned potential and then loosely by DFT, which in a few left the potential's cell as it was.", "A label such as O1 counts that element's sites, in the structure's order.", "Our list of phases has no other structure of this formula, so none was compared.", "Tm is calculated as trivalent, with its 4f electrons held in the core, so their moment and levels are left out. Its PAW file is pslibrary's, regenerated with an added f projector that was set by agreement with VASP.", "Its gap is called direct or indirect in the zone of the magnetic cell, which is twice as large as the crystal's primitive cell and folds its bands.", "The gap in r²SCAN is usually too narrow, unless a real 4f level lies inside it.", "r²SCAN can choose the wrong magnetic order, or give one to a crystal that really has none."], "values": {"formation_energy_eV_per_atom": -2.576, "energy_above_hull_meV_per_atom": 33, "band_gap_eV": 2.96, "gap_is_direct": false, "least_direct_gap_eV": 3.02, "density_g_per_cm3": 7.03, "volume_Å3_per_atom": 15.27, "magnetic_order_without_the_4f_moments_of_Tm": "antiferromagnetic", "kind_of_order_is_decided_in_this_method": true, "net_moment_without_the_4f_moments_of_Tm_μB_per_formula_unit": 0.0, "dimensions_of_bonding": 3, "is_polar": false, "nearest_neighbours_Å": {"Cu–O": 1.81, "Tm–O": 2.26, "Gd–O": 2.3}, "neighbours": {"Gd": "6 O at 2.30 Å [GdO₆ octahedron, angles 80 to 100°]", "Tm": "6 O at 2.26 Å [TmO₆ octahedron, angles 77 to 103°]", "Cu": "2 O at 1.81 Å (180° apart)", "O1": "1 Cu at 1.81 Å and 3 Gd at 2.30 Å", "O2": "1 Cu at 1.81 Å and 3 Tm at 2.26 Å"}, "shortest_distances_of_other_pairs_Å": {"Tm–Cu": 3.45, "Gd–Gd": 3.53, "Tm–Tm": 3.53, "Cu–Cu": 3.53, "Gd–Cu": 3.53}, "lowest_mixture_of_other_formulas": [{"formula": "Gd15TmO24", "space_group": "C2", "share_of_atoms": 0.333, "formation_energy_eV_per_atom": -3.738, "structure_is_by_analogy": true}, {"formula": "Tm2O3", "space_group": "Ia-3", "share_of_atoms": 0.292, "formation_energy_eV_per_atom": -4.015, "structure_is_from": "the Materials Project"}, {"formula": "CuO", "space_group": "C2/c", "share_of_atoms": 0.25, "formation_energy_eV_per_atom": -0.771, "structure_is_from": "the Materials Project"}, {"formula": "Cu", "share_of_atoms": 0.125}], "energy_above_that_mixture_meV_per_atom": 33}, "structure": {"cell": {"a": 3.527, "c": 11.338}, "sites": [["Gd", "1a", 0, 0, 0], ["Tm", "1b", 0, 0, 0.5], ["Cu", "2d", "1/3", "2/3", 0.254], ["O", "2d", "1/3", "2/3", 0.0946], ["O", "2d", "1/3", "2/3", 0.4135]], "relaxed_in": "r²SCAN", "before_relaxation": {"source": "a calculated one from the Open Quantum Materials Database", "space_group": "P-3m1", "cell": {"a": 3.494, "c": 11.419}, "sites": [["Gd", "1a", 0, 0, 0], ["Tm", "1b", 0, 0, 0.5], ["Cu", "2d", "1/3", "2/3", 0.2533], ["O", "2d", "1/3", "2/3", 0.0946], ["O", "2d", "1/3", "2/3", 0.412]]}}, "notes_on_the_results": {"notes": ["Through its 6 O, Gd shares edges with 6 Gd. Through its 6 O, Tm shares edges with 6 Tm. That count leaves out Cu.", "The formation energy is relative to ferromagnetic hcp Gd, hcp Tm (taken without spin, though weak 5d moments would lower that metal by about 25 meV per atom in r²SCAN with 4f frozen), fcc Cu and O₂ molecules.", "Holding 4f in the core leaves false steps in formation energy from one lanthanide to the next. In our tests against measurement, and relative to La₂O₃, the sesquioxides in plain r²SCAN are bound too weakly by 0.4 eV for each Pr, 0.25 for Nd and 0.1 for Sm, and too strongly by up to 0.1 for Tb to Er and 0.2 for Tm. Gd's and Lu's, with 4f in the valence, are 0.15 and 0.2 too weak on that scale. The steps are smaller in alloys. The energy above the hull mostly cancels these steps. r²SCAN binds monovalent Cu in oxides too weakly against divalent Cu and the metal, by about 0.1 eV for each Cu atom in our test against measurement. So it makes Cu₂O unstable against CuO and Cu, though the real one is stable. A frozen 4f shell overstates the lanthanides' contraction. In our r²SCAN tests against measured cells, insulators' volumes were typically 2% too large with Pr or Nd and 1 to 2% too small with Dy to Tm, against 0.5% too large with Y, La or Lu. Tm's empty 4f level may really lie below the conduction band, and narrow the gap."]}, "run_times": {"relaxation_and_ground_state": ["The learned potential PET-OMat, first guess at the structure, which DFT may not use (8 atoms): 8 s on 4 vCPUs (Intel Xeon).", "Our DFT code, r²SCAN single point, 8 runs (spin-polarised): from 11 s (8 atoms, 72 k-points, light settings) to 44 s (8 atoms, 576 k-points) on 4 vCPUs (Intel Xeon), summing to 3.0 min.", "Our DFT code, r²SCAN single point, 3 runs (spin-polarised): from 20 s (16 atoms, 288 k-points) to 32 s (32 atoms, 24 k-points, light settings) on 16 vCPUs (Intel Xeon), summing to 82 s.", "Our DFT code, r²SCAN relaxation (8 atoms, 98 k-points, spin-polarised, 5 steps): 26 s on 4 vCPUs (Intel Xeon).", "Our DFT code, r²SCAN single point with band energies, 2 runs (16 atoms, 288 k-points, spin-polarised): 17 s (bands at 29 k-points) and 55 s (bands at 87 k-points) on 16 vCPUs.", "Together these used 56 vCPU-minutes."]}}